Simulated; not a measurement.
{"formula": "YFe3(BO3)4", "space_group": "R32", "property": "refractive index and optical absorption", "method": {"name": "r²SCAN+U by independent particles, moved to HSE06's gap, without excitons, local fields, phonons or spin–orbit coupling", "program": "dft", "known_error": "We have no test on magnets, and in our tests on 54 other crystals with direct gaps over 1.2 eV, it missed the refractive index measured below the gap by 3% on average."}, "notes": ["In a magnet one shift for all transitions is crude, and those within an ion's own shell, which colour many such crystals, are missing.", "The onsets share the error of HSE06's gap. In our tests on 44 magnetic insulators of 3d metals, HSE06 missed the measured gap, mostly an edge of absorption, by 0.7 eV on average, and was usually too wide.", "The remaining notes are on the crystal's structure and ground state.", "In our tests on oxides, the gap in r²SCAN with a U missed measured ones by 0.5 eV on average, and was about as often too wide as too narrow.", "r²SCAN+U can choose the wrong magnetic order, or give one to a crystal that really has none."], "values": {"refractive_index_at_long_wavelengths": 1.92, "electronic_permittivity": 3.68, "refractive_index_at_589_nm": 1.97, "refractive_index_at_589_nm_by_polarisation": {"across c": 2.0, "along c": 1.91}, "birefringence_at_long_wavelengths": 0.077, "birefringence_at_589_nm": 0.085, "abbe_number": 23, "onset_of_direct_absorption_at_1_per_μm_eV": 3.9, "onset_above_band_gap_eV": 0.11, "onset_of_direct_absorption_at_10_per_μm_eV": 4.19, "direct_absorption_at_589_nm_per_μm": 0, "efficiency_of_an_ideal_solar_cell_0.5_μm_thick_by_direct_absorption_percent": 0.1}, "structure": {"cell": {"a": 9.555, "c": 7.577}, "sites": [["Y", "3a", 0, 0, 0], ["Fe", "9d", 0.5481, 0, 0], ["B", "3b", 0, 0, 0.5], ["B", "9e", 0.4499, 0, 0.5], ["O", "9e", 0.5933, 0, 0.5], ["O", "9e", 0.8561, 0, 0.5], ["O", "18f", 0.0229, 0.2094, 0.1808]], "relaxed_in": "r²SCAN+U (U = 2.5 eV on Fe)", "starting_structure": "a calculated one from the Materials Project"}, "ground_state": {"method": "r²SCAN+U", "program": "dft", "energy_above_hull_meV_per_atom": 17, "magnetic_order": "antiferromagnetic"}, "notes_on_the_results": {"notes": ["Every transition is moved up by 1.08 eV, which makes the least direct gap 3.78 eV, as in HSE06. That is also its band gap.", "The transition across r²SCAN+U's least direct gap is forbidden or nearly so: its Kane energy 2|p|²/m is under 0.01 eV. No transition at that point up to 3.0 eV higher has a mean Kane energy of 1 eV.", "The polarisations' onsets lie close together: their spread, from where one reaches 1 per μm to where all do, is 0.03 eV.", "Up to 11 eV, the mean ε₂, smoothed by 0.1 eV, has 5 peaks, of which the lowest in energy and the most prominent are 1.9 at 4.4 eV, 3.3 at 5.2 eV, 2.8 at 6.0 eV and 3.5 at 10.7 eV."]}, "run_times": {"this_property": ["HSE06 single point with band energies (40 atoms, 3×3×3 k-mesh, bands at 3 k-points, spin-polarised): 98 s on 16 vCPUs (AMD EPYC).", "r²SCAN+U single point with independent-particle optics (40 atoms, 108 k-points, 280 bands, k·p interpolation between the k-points, spin-polarised): 1.8 min on 16 vCPUs (AMD EPYC).", "r²SCAN+U single point with independent-particle optics (40 atoms, 108 k-points, 1 k-point for the optics, 97 empty bands, spin-polarised): 45 s on 16 vCPUs (AMD EPYC).", "Together these used 67 vCPU-minutes."]}}